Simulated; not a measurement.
{"material": "amorphous Si₆₀La₂₄Al₁₆ oxynitride with 59% N", "nominal_atomic_percent": {"Al": 6.69, "La": 10.04, "N": 34.31, "O": 23.84, "Si": 25.11}, "how_its_cells_were_made": "The learned potential PET-MAD-S 1.6 cooled 6 melts of about 102 atoms (starting temperature 3600 to 4300 K) at 80 to 95 K/ps, with its pressure corrected to DFT's, to 45% of their starting temperature, and then to 300 K in a few ps. VASP, in r²SCAN+rVV10 without spin, then relaxed each glass's atoms and volume at 0 K. Springs kept the hot anions from pairing. So fast a quench leaves more disorder than a real glass has, and the composition may really crystallise or unmix.", "cell": "Number 6 of 6. One cell's values scatter about the glass's.", "atoms_in_the_cell": {"Al": 7, "La": 10, "N": 35, "O": 25, "Si": 26}, "structure": {"method": "A learned potential's quench, last relaxed in r²SCAN+rVV10 by our DFT code.", "cubic_cell_side_angstrom": 10.896, "positions_angstrom": {"Al": [[3.9, 4.66, 8.71], [10.0, 2.52, 5.29], [10.01, 7.6, 8.99], [8.87, 4.24, 2.58], [1.7, 0.88, 4.39], [8.43, 2.91, 10.25], [7.38, 3.19, 4.72]], "La": [[8.45, 10.69, 0.51], [7.5, 0.77, 7.66], [0.01, 5.57, 4.29], [8.59, 10.77, 4.1], [6.37, 6.31, 2.94], [6.34, 7.89, 9.67], [2.14, 9.11, 9.33], [8.46, 5.05, 7.38], [0.98, 9.83, 1.8], [2.76, 3.75, 1.5]], "N": [[7.66, 9.52, 6.09], [1.39, 8.84, 7.05], [0.77, 6.82, 8.4], [8.53, 6.48, 9.22], [5.13, 5.01, 7.39], [8.29, 7.43, 0.77], [1.01, 1.77, 8.36], [4.5, 5.86, 5.1], [5.08, 8.04, 1.07], [10.88, 1.47, 4.11], [9.04, 4.42, 0.42], [4.57, 9.24, 5.5], [5.49, 1.37, 9.04], [3.46, 7.61, 3.33], [9.33, 1.38, 9.73], [3.47, 1.3, 4.39], [2.31, 7.78, 0.72], [8.84, 6.09, 3.04], [2.12, 4.39, 8.39], [1.77, 6.56, 5.47], [4.64, 3.77, 10.25], [5.49, 2.98, 5.25], [4.22, 5.59, 1.47], [8.32, 1.85, 5.72], [10.45, 4.23, 8.67], [5.48, 9.67, 8.33], [4.06, 10.23, 2.52], [0.86, 5.37, 0.01], [3.16, 10.71, 7.89], [10.81, 3.61, 2.19], [1.88, 9.79, 4.24], [6.22, 10.18, 0.01], [7.2, 3.44, 2.86], [6.96, 2.3, 0.34], [1.97, 1.35, 2.3]], "O": [[0.07, 7.12, 2.03], [9.31, 7.11, 6.33], [7.01, 4.9, 5.38], [4.78, 2.03, 2.04], [3.17, 2.25, 6.76], [9.25, 3.88, 4.43], [1.27, 0.46, 6.13], [7.13, 0.72, 2.5], [3.38, 7.16, 7.49], [6.05, 7.44, 6.74], [10.24, 9.55, 5.57], [3.84, 10.36, 10.7], [5.29, 0.64, 6.37], [4.44, 6.23, 9.69], [9.36, 9.04, 8.15], [6.64, 5.54, 0.15], [9.47, 9.07, 2.52], [10.22, 0.81, 1.72], [0.3, 3.44, 6.23], [0.75, 10.85, 10.37], [2.32, 5.09, 3.39], [10.86, 8.07, 10.54], [6.62, 8.22, 4.05], [0.56, 2.68, 10.81], [7.25, 3.36, 8.96]], "Si": [[5.02, 5.3, 0.01], [0.14, 1.37, 9.81], [0.26, 1.92, 2.49], [4.51, 10.21, 7.02], [9.11, 8.7, 6.54], [2.21, 1.07, 7.4], [9.27, 7.46, 2.12], [8.27, 5.95, 10.81], [5.15, 10.77, 9.64], [0.84, 7.01, 0.57], [5.94, 2.7, 9.9], [1.74, 7.22, 6.99], [6.27, 8.64, 5.56], [0.78, 3.39, 7.81], [3.67, 1.01, 2.75], [4.67, 6.54, 6.73], [3.0, 6.25, 4.34], [1.0, 9.71, 5.75], [6.53, 2.17, 1.96], [0.85, 5.28, 9.12], [10.72, 4.05, 0.51], [5.44, 4.53, 5.78], [3.57, 9.22, 4.0], [4.89, 9.7, 1.03], [4.38, 1.84, 5.68], [3.68, 7.25, 1.6]]}}, "density": {"method": "The volume that VASP's r²SCAN+rVV10 gave after the learned potential's quench.", "known_error": "It was 4% from the measured density (root mean square) in 45 oxide glasses and dense films.", "g_per_cm3": 4.11}, "thermal_conductivity": {"method": "Calculated by the harmonic theory of Allen and Feldman, in r²SCAN+rVV10 without spin, by our plane-wave PAW DFT code. That relaxed the cell's atoms again at its volume, to 0.003 eV/Å, and found its force constants by perturbation theory, at 500 eV and Γ. They were interpolated to 4×4×4 wavevectors, with the long-ranged forces of the Born charges. A mode's diffusivity sums its couplings to the others by the heat flux, and we gave that sum's delta function a Gaussian's standard deviation of 1.5 meV, which is four spacings of the lower half of the modes. The modes have Bose–Einstein statistics, and the structure is frozen at every temperature. Anharmonicity, the long free paths of sound waves, any electrons' heat and a film's interfaces are left out.", "known_error": "It usually reads low, and it failed its check on films. For about 55 bulk oxide glasses at room temperature, it gave a median 0.8 of the measured value, and 0.65 to 1.1 for eight in ten. About a quarter of those were measured as diffusivities, which we multiplied by our own heat capacities. For 19 oxide and nitride films the median was 0.8 too, but that range was 0.5 to 1.6, and it predicted the changes between one laboratory's films no better than assuming none. In–Zn and In–Ga–Zn oxides read 0.45 to 0.75, and no oxide of Hf or Zr could be checked. Other temperatures are nearly unchecked, and the cold values can be much lower still, as Si₃N₄'s was at 100 K.", "at_300_k_w_per_m_k": 0.881, "along_x_y_and_z_at_300_k_w_per_m_k": [0.953, 0.797, 0.891], "by_temperature_w_per_m_k": {"100 K": 0.356, "150 K": 0.547, "200 K": 0.693, "250 K": 0.8, "300 K": 0.881, "400 K": 0.987, "500 K": 1.05, "600 K": 1.09}}, "dielectric_response": {"method": "Perturbation theory in r²SCAN+rVV10 by our DFT code, on a shifted 2×2×2 mesh, with the ions' part from the harmonic modes at Γ. One soft mode can dominate that part in a cell.", "known_error": "These weren't themselves checked against measurements. In 356 oxide cells both constants were a median 2% above those of a method in VASP, whose static constant erred by about 25% against measured oxides. That one was 1.6 to 1.8 times too high for five of nine films with much La or Zr, and only 0.4 to 0.6 of the four highest measured constants, those of Nb₂O₅, SrTa₂O₆, LaLuO₃ and a bismuth borate.", "electronic_dielectric_constant": 4.02, "static_dielectric_constant": 13.4, "mean_born_charges_e": {"Al": 2.67, "La": 4.06, "N": -2.52, "O": -2.17, "Si": 3.21}}, "run_times": ["r²SCAN+rVV10 relaxation, perturbation theory with a field and Allen–Feldman sums in our DFT code (103 atoms): 545 s on 16 vCPUs (AMD EPYC)."]}